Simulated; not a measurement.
{"formula": "Ba3YPd2O9", "space_group": "P-3m1", "property": "orbital make-up of the electronic states", "method": {"name": "r²SCAN, with Löwdin's projections of the states", "program": "our DFT code", "known_error": "In our tests on 61 crystals, our DFT code and VASP agreed within 0.05 eV on a centre and 1 point on a share nine times in ten, but another choice of orbitals often changes a share by 10 to 60% of itself, and typically moves a centre by 0.1 eV, or by 0.3 for an early metal's d and 0.7 for a metal's p."}, "notes": ["Our DFT code projects the states on free atoms' orbitals, made orthogonal by Löwdin's method, and our own script averages over energy, so counts and shares are approximate.", "A shell's centre is the mean energy of the middle 80% of its filled states, over all its element's atoms, and its marks are the means around their 10% and 90% points. Its count includes its share of the bonds, so a formally empty shell has one too.", "What a shell has below the lowest energy that is counted, as in the 2s bands of N, O and F, is left out, so its count can be short.", "Energies are from the Fermi level, and states are counted down to −12 eV, or −17 for Ba 5p. A shell may have gaps between its marks, so its centre is a mean and needn't be a level. Weight in a distant band can pull a mark far out, and the centre too.", "Densities of states are of both spins, and are converged to about 5%, except beside narrow peaks and in dips. Those at the Fermi level are averaged over about 0.1 eV, so beside a steep edge they take in its tail.", "The rest of the states lies in shells that aren't named, such as most elements' outer s, or in no orbital, as between the atoms. Most metals' empty p shells aren't projected on, so their neighbours' counts and shares take in part of that weight.", "The empty d shell of Ba is projected on for the shares, and not for the counts.", "The d shells of Ba and Y are wide enough to take in part of the neighbours' states, so their weight in the filled states and at the Fermi level can be too high.", "These states are calculated without spin–orbit coupling, which would split Ba 5p.", "The remaining notes are on the crystal's structure and ground state.", "Without a U, r²SCAN can turn an insulating oxide or halide with moments into a metal.", "r²SCAN can give a metal moments that are too large, or that the real one lacks, and can choose the wrong order."], "caution": "The crystal's structure or ground state is in some doubt; see the notes after the results.", "structure": {"cell": {"a": 5.819, "c": 7.188}, "sites": [["Ba", "1a", 0, 0, 0], ["Ba", "2d", "1/3", "2/3", 0.3178], ["Y", "1b", 0, 0, 0.5], ["Pd", "2d", "1/3", "2/3", 0.8367], ["O", "3e", 0.5, 0, 0], ["O", "6i", 0.1758, 0.8242, 0.6797]], "relaxed_in": "r²SCAN", "starting_structure": "a calculated one from the Alexandria database"}, "values": {"filled_shells": {"Ba 5p": {"electrons_per_atom": 5.9, "centre_eV": -10.58, "lower_mark_eV": -10.9, "upper_mark_eV": -9.5}, "Y 4d": {"electrons_per_atom": 1.4, "centre_eV": -2.91, "lower_mark_eV": -7.3, "upper_mark_eV": -1.3}, "Pd 4d": {"electrons_per_atom": 7.7, "centre_eV": -4.15, "lower_mark_eV": -6.0, "upper_mark_eV": -0.5}, "O 2p": {"electrons_per_atom": 5.0, "centre_eV": -2.09, "lower_mark_eV": -5.1, "upper_mark_eV": -0.4}}, "states_at_the_fermi_level_per_eV_per_atom": 0.55, "mean_states_per_eV_per_atom_in_ranges_from_the_fermi_level": {"−1.5 to 0 eV": 1.12, "−0.3 to 0 eV": 0.91, "0 to 0.3 eV": 0.22, "0 to 1.5 eV": 0.15}, "shares_at_the_fermi_level_percent": {"O 2p": 65, "Pd 4d": 28, "Ba 5d": 3, "the rest": 4}, "states_at_the_fermi_level_per_eV_per_atom_of_its_element": {"Ba 5d": 0.086, "Y 4d": 0.039, "Pd 4d": 1.17, "O 2p": 0.59}}, "ground_state": {"method": "r²SCAN", "program": "our DFT code", "energy_above_hull_meV_per_atom": 58, "magnetic_order": "ferromagnetic", "kind_of_order_is_decided_in_this_method": false}, "notes_on_the_results": {"notes": ["Within 1.5 eV of the Fermi level the density of states, per eV and atom and averaged over about 0.1 eV, is highest (1.39) at −1.30 eV. It stays above half of that from −2.08 to −0.08 eV, which reaches beyond those 1.5 eV. Unaveraged, it is under 0.002, as in a gap or a very light band, from about +0.18 to +0.83 eV.", "The remaining notes are on the crystal's structure and ground state.", "Another structure of this formula, one built by analogy with a form of Ba₃YIr₂O₉, in space group P6_3/mmc, lies 57 meV per atom below the crystal.", "The Pd ions lie on a symmetry axis and, by a rough count from the net moment, may have their d level partly filled. Uniform strains that split it led to no clearly lower state, but no run started from a Jahn–Teller distortion that alternates from ion to ion. So r²SCAN could have missed a gap that needs such a distortion, or an order of the orbitals or charges.", "The ground state's Fermi level lies about 0.2 eV below a gap of about 0.6 eV, with 1 hole between them for every 15 atoms."]}, "run_times": {"this_property": ["Our DFT code, r²SCAN single point with density of states, 2 runs (15 atoms, 245 k-points, 1,521-point k-mesh for the density of states, spin-polarised): 39 to 71 s each on 16 vCPUs.", "Of these, the runs added for the analysis of the shells (methods run: r²SCAN) used 19 vCPU-minutes.", "Of these, the runs added for the analysis of the Fermi level (methods run: r²SCAN) used 10 vCPU-minutes.", "A calculation may also rest on runs that weren't added for it."]}}